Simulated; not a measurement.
{"formula": "TaON", "space_group": "C2/m", "property": "Seebeck coefficient against doping and temperature", "of": {"carriers": "electrons"}, "method": {"name": "Boltzmann equation at a constant relaxation time, on HSE06's bands with spin–orbit coupling, as our own script fitted them to its levels and r²SCAN's", "program": "The DFT code and BoltzTraP2 26.3.1"}, "notes": ["BoltzTraP2 interpolated the bands from 334 k-points that symmetry leaves distinct, and misses further points near the edges by about 1 meV.", "Each mass is that of one parabolic band with as many electrons and the same conductivity or Seebeck coefficient.", "The values without an axis are for grains of all orientations side by side. In so low a symmetry the axes are the conductivity's principal ones, which are found anew at each doping and temperature.", "While one sign of carrier conducts, the coefficient depends on how the relaxation time changes with energy, and not on its length. The second set of values has scattering in proportion to the density of states, which in doped crystals missed measurements by more, nearly always falling short, and sometimes had the wrong sign.", "The highest power factor is sought among the dopings of 10¹⁷ to 10²¹ per cm³ that give the coefficient the carriers' own sign, and leave the Fermi level within 0.5 eV of the gap.", "Doping only moves the Fermi level in the static crystal's bands, which is crude at 10²¹ per cm³. Phonon drag and polarons are left out, and whether the crystal can be so doped or so heated isn't calculated.", "The remaining notes are on the crystal's structure and ground state.", "A real form can lie above another if it is made at high pressure or temperature. DFT can also misrank two forms, as r²SCAN puts rutile above anatase, and hcp Co above bcc.", "The gap in r²SCAN is typically 20 to 30% too narrow, by our tests."], "caution": "Some of these results are doubtful; see the notes after them.", "structure": {"cell": {"a": 13.063, "b": 3.857, "c": 6.722, "beta": 107.68}, "sites": [["Ta", "4i", 0.1023, 0, 0.2078], ["Ta", "4i", 0.1885, 0, 0.8049], ["O", "4i", 0.1403, 0, 0.5065], ["O", "4i", 0.3649, 0, 0.7892], ["N", "4i", 0.0543, 0, 0.863], ["N", "4i", 0.2586, 0, 0.1476]], "relaxed_in": "r²SCAN", "starting_structure": "a measured one from the Crystallography Open Database"}, "values": {"net_doping_per_cm3": [1e+18, 1e+19, 1e+20, 1e+21], "seebeck_coefficient_microvolt_per_K": {"300 K": [-601, -404, -215, -65], "600 K": [-690, -492, -296, -118], "900 K": [-737, -539, -342, -153]}, "seebeck_coefficient_with_scattering_by_density_of_states_microvolt_per_K": {"300 K": [-545, -349, -170, -41], "600 K": [-645, -447, -254, -85], "900 K": [-694, -496, -299, -116]}, "seebeck_coefficient_by_axis_microvolt_per_K": {"best conducting": {"300 K": [-611, -414, -224, -68], "600 K": [-697, -498, -302, -117], "900 K": [-737, -538, -340, -147]}, "second": {"300 K": [-587, -390, -200, -42], "600 K": [-664, -466, -269, -102], "900 K": [-716, -518, -323, -174]}, "third": {"300 K": [-583, -386, -196, -91], "600 K": [-707, -509, -317, -154], "900 K": [-774, -576, -378, -157]}}, "conductivity_over_relaxation_time_1e18_per_ohm_m_s": {"300 K": [0.023, 0.23, 2.3, 22], "600 K": [0.022, 0.22, 2.2, 21], "900 K": [0.021, 0.21, 2.1, 20]}, "conductivity_over_relaxation_time_by_axis_1e18_per_ohm_m_s": {"best conducting": {"300 K": [0.043, 0.43, 4.3, 46], "600 K": [0.044, 0.44, 4.4, 44], "900 K": [0.043, 0.43, 4.3, 41]}, "second": {"300 K": [0.019, 0.19, 1.8, 13], "600 K": [0.015, 0.15, 1.5, 12], "900 K": [0.013, 0.13, 1.3, 12]}, "third": {"300 K": [0.0076, 0.076, 0.72, 5.7], "600 K": [0.0069, 0.069, 0.69, 7.3], "900 K": [0.0077, 0.077, 0.77, 7.7]}}, "fermi_level_above_the_conduction_band_bottom_eV": {"300 K": [-0.12, -0.05, 0.01, 0.15], "600 K": [-0.29, -0.17, -0.04, 0.14], "900 K": [-0.48, -0.3, -0.12, 0.11]}, "conductivity_mass_in_electron_masses": {"300 K": [1.2, 1.2, 1.2, 1.3], "600 K": [1.3, 1.3, 1.3, 1.3], "900 K": [1.3, 1.3, 1.3, 1.4]}, "seebeck_mass_in_electron_masses": {"300 K": [2.3, 2.3, 2.4, 2.2], "600 K": [2.3, 2.3, 2.3, 2.2], "900 K": [2.2, 2.2, 2.2, 2.1]}, "highest_power_factor_over_relaxation_time_1e10_W_per_m_K2_s": {"300 K": 12, "600 K": 31, "900 K": 47}, "doping_at_that_power_factor_per_cm3": {"300 K": 3e+20, "600 K": 7e+20, "900 K": 9e+20}, "seebeck_coefficient_at_that_power_factor_microvolt_per_K": {"300 K": -137, "600 K": -147, "900 K": -162}, "gap_of_these_bands_eV": 3.4}, "ground_state": {"method": "r²SCAN", "program": "dft", "energy_above_hull_meV_per_atom": 42, "magnetic_order": "none"}, "notes_on_the_results": {"notes": ["The bands are r²SCAN's, corrected by a fit to HSE06's own levels at 44 k-points. Near the edges the fit misses a point that is left out of it by about 4 meV, on average.", "The bands have a gap of 3.40 eV, against a gap of 2.65 eV in r²SCAN with spin–orbit coupling.", "Within 0.3 eV of their bottom, the conduction bands have minima at a point near k = (0.17, 0, 0.25) (2 valleys) and at a point near k = (0, 0.48, 0) (2 valleys, 0.17 eV higher). Here k is in the reciprocal axes of the conventional cell. Valleys with a barrier of under 15 meV between them count as one.", "The remaining notes are on the crystal's structure and ground state.", "The crystal lies 42 meV per atom above another structure of this formula, a measured one (COD 1525454) in space group P2_1/c."], "on_the_method": {"known_error": "In our only tests with gaps over 1 eV in r²SCAN, on three oxides and TiCoSb, whose gaps reach 2.2 eV, it fell short of all 14 measured coefficients, typically by a third."}}, "run_times": {"this_property": ["r²SCAN+SOC single point with band energies, 7 runs (12 atoms, 72 k-points): from 8 s (bands at 4 k-points) to 22 s (bands at 100 k-points) on 16 vCPUs (AMD EPYC), summing to 1.8 min.", "Gaussian-process model of a hybrid's correction to the bands, 3 runs: 1 to 2 s each on 4 vCPUs (Intel Xeon), summing to 5 s.", "HSE06+SOC single point with band energies, 2 runs (12 atoms, 30 k-points, light settings): 57 s (bands at 14 k-points) and 70 s (bands at 18 k-points) on 16 vCPUs (AMD EPYC).", "BoltzTraP2, band interpolation and Boltzmann transport (12 atoms, 9 bands, 334 irreducible k-points): 4 s on 4 vCPUs (Intel Xeon).", "BoltzTraP2, band interpolation and search for valleys (12 atoms, 9 bands, 334 irreducible k-points): 2 s on 4 vCPUs (Intel Xeon).", "Together these used 63 vCPU-minutes."]}}